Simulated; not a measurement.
{"property": "core-level binding energies and their shifts (XPS)", "surface": "Si(111), with one F on each top Si atom", "species": "The face's own top atoms, with nothing added.", "structure_from": "r²SCAN+rVV10 in our DFT code relaxed it.", "series": ["Core levels of Si(111), changing how the surface is ended"], "slab": "The slab was cut from the bulk crystal, with 3 bilayers and an H-capped back. The lowest bilayer and its H are held. Here its cell has 54 Si, 9 H and 9 F in all, on 1.15 nm². The full, ordered layer is an idealised ending.", "definition": "A binding energy is the energy that takes one electron out of that atom's core shell, with the other electrons relaxed and the nuclei held, as in the main line of an X-ray photoelectron spectrum (XPS). It counts from the clean face's vacuum level, with the substrate's own lines held where they are on the clean face, as spectra are aligned in practice. A measured spectrum counts from the sample's Fermi level, and so lies several eV lower, so it's the distances between the lines here, the substrate's included, that compare with one. A shift is this line less the other, so that a positive one is a higher binding energy. Its initial-state part is the change in the depth of the shell's Kohn–Sham level without a hole, and its final-state part is the rest, which is negative where the hole is better screened. Satellites, multiplets and vibrations are left out.", "method": "Plane-wave PAW DFT in VASP 6.6.1, in r²SCAN, HSE06 and PBEsol, all on that one structure, with a cutoff of 450 eV, real-space projectors, Gaussian smearing of 0.05 eV, a shifted 2×2 mesh, and the Coulomb kernel cut off across the vacuum. The PAW files are Si_GW, H and F. Each energy is the difference of two self-consistent total energies, with and without the hole (ΔSCF). The hole is spherical and has no spin, and the rest of the core is frozen. The runs have no spin. The electron leaves the slab. Our own classical correction turns the thin slab, with a hole in every cell, into a thick solid with one hole. It treats the hole as a charge in a layered dielectric (after Komsa and Pasquarello, Phys. Rev. Lett. 110, 095505, 2013), whose permittivity is the slab's own answer to a field in r²SCAN. With a hole the bands' fillings are held, with few or no empty bands, so VASP's warnings of too few bands and of their order are expected. The energy is minimised until a step gains under 3 meV, or for at most 16 steps (twice, if those still gain over 30), in PBEsol from the ground state's orbitals, and then in each other functional from the last one's. That aims at the state which grows out of the ground state, though where the hole pulls an empty level down, electrons can drift into it. HSE06 took one point of that mesh, plus r²SCAN's change from there to the whole mesh. Charges are Bader's, from critic2, and count the hole's own. They're only a rough guide to a shift, since a hole makes its atom's basin swell, and the border between two atoms of one element moves easily. A bond here is a distance within about 0.4 Å of the sum of two covalent radii.", "scale": "The calculation gives only differences, so each functional is made to match one measured line of each element, which no shift depends on: F 1s at 694.31 eV in HF gas (as given by Beach, 1985); Si 2p3/2 at 107.1 eV in SiH4 gas (our estimate from the 107.3 eV that Ozaki et al., 2016 give for Si 2p, which we take for the doublet's centre).", "known_errors": "Our lab check was on bare and ended faces of Si, Ge, diamond and SiC, small organic molecules on Si and Ge, and bare III–V faces. r²SCAN missed 31 measured shifts between two lines of one element in one sample by 0.12 eV on average, or 25% of their mean size (HSE06 by 0.12 eV and PBEsol by 0.14 eV), and by 0.6 at most, and had the right sign in 24 of the 25 of 0.2 eV or more. It missed 6 distances between lines of unlike elements by 0.17 eV on average, or 0.06% (HSE06 by 0.16 eV and PBEsol by 0.24 eV), and by 0.3 at most. In a change of those from one species or surface to another it missed by 0.23 eV, or 25% of the changes' mean size. That met our own marks. On the molecules by which we chose the PAW files, r²SCAN's shifts differed on average from those of all-electron PySCF, whose whole core relaxes, by 0.03 eV for F (3%; 8 molecules; 0.01 eV in the final-state part alone) and 0.18 eV for Si (7%; 6 molecules; 0.11 eV in the final-state part alone). In tests on a few insulators and semiconductors, a line moved by 0.03 eV on average and 0.16 at most with the holes twice as far apart, at the same coverage (21 holes, in PBEsol); by 0.03 eV on average and 0.10 at most with a thicker slab (9 holes, in PBEsol); by 0.01 eV on average and 0.08 at most with a finer k-mesh (15 holes, in PBEsol); by 0.03 eV on average and 0.13 at most with a cutoff of 600 eV and exact projectors (9 holes, in r²SCAN). A line also depends on its structure: bonds 0.02 Å shorter moved one molecule's Hf 4f by 0.22 eV.", "substrate": {"about": "Its own lines are of a hole on one atom near the clean slab's middle, which is only 5 Å under its outermost atoms, moved by their initial-state shifts to the mean of that element's atoms there.", "binding_energy_eV": {"Si 2p3/2": {"r²SCAN": 105.99, "HSE06": 106.18, "PBEsol": 106.06}}, "electronic_permittivity_in_the_slab's_middle_in_r²SCAN": 11.0}, "lines": [{"line": "F 1s", "atom": "F1", "which_is": "F bonded to Si", "atoms_like_it_with_itself": 9, "bond_lengths_ang": {"Si": [1.6]}, "height_over_the_clean_face's_outermost_heavy_atom_ang": 0.0, "binding_energy_eV": {"r²SCAN": 691.84, "HSE06": 691.82, "PBEsol": 691.74}, "in_r²SCAN": {"bader_charge_without_and_with_the_hole_e": [-0.84, -0.04], "correction_for_the_hole's_images_already_included_eV": 2.51}}, {"line": "Si 2p3/2", "atom": "Si2", "which_is": "Si bonded to F and 3 Si", "atoms_like_it_with_itself": 9, "bond_lengths_ang": {"F": [1.6], "Si": [2.34, 2.34, 2.35]}, "height_over_the_clean_face's_outermost_heavy_atom_ang": -1.6, "binding_energy_eV": {"r²SCAN": 106.94, "HSE06": 107.12, "PBEsol": 106.9}, "shifts": [{"from": "the substrate's own line", "eV": {"r²SCAN": 0.95, "HSE06": 0.94, "PBEsol": 0.84}, "initial-state_part_in_r²SCAN_eV": 0.5, "final-state_part_in_r²SCAN_eV": 0.45}], "in_r²SCAN": {"bader_charge_without_and_with_the_hole_e": [0.75, -0.3], "correction_for_the_hole's_images_already_included_eV": 2.27}}, {"line": "Si 2p3/2", "atom": "Si3", "which_is": "Si bonded to 4 Si", "atoms_like_it_with_itself": 9, "bond_lengths_ang": {"Si": [2.34, 2.34, 2.35, 2.36]}, "height_over_the_clean_face's_outermost_heavy_atom_ang": -2.4, "binding_energy_eV": {"r²SCAN": 105.7, "HSE06": 105.9, "PBEsol": 105.79}, "shifts": [{"from": "the substrate's own line", "eV": {"r²SCAN": -0.28, "HSE06": -0.28, "PBEsol": -0.27}, "initial-state_part_in_r²SCAN_eV": -0.43, "final-state_part_in_r²SCAN_eV": 0.15}], "in_r²SCAN": {"bader_charge_without_and_with_the_hole_e": [0.09, -1.56], "correction_for_the_hole's_images_already_included_eV": 2.23}}], "agreement_of_the_functionals": {"shifts_whose_sign_they_agree_on": 2, "shifts_whose_sign_they_disagree_on": 0, "their_mean_span": "0.07 eV, or 11% of the shifts' mean size"}, "structure": {"about": "In Å, with z along the outward normal. The atoms with lines are numbered, and the slab's nearest atoms follow.", "cell_ang": [[11.531, 0.0, 0.0], [-5.766, 9.986, 0.0], [0.0, 0.0, 21.0]], "atoms": ["F1 0.00 0.00 0.00", "Si2 -1.92 3.33 -1.60", "Si3 0.00 4.44 -2.36", "Si 0.00 0.00 -1.60", "F -1.92 3.33 0.00", "Si -1.92 1.11 -2.36", "Si 0.00 6.66 -1.60", "Si -3.85 4.44 -2.36", "Si 1.92 3.33 -1.60", "Si 0.00 4.44 -4.72", "Si 0.00 -2.22 -2.36", "Si 1.92 1.11 -2.36", "F 1.92 3.33 0.00", "F 0.00 6.66 0.00"]}, "run_times": ["the ground state of a slab in VASP, in PBEsol and then r²SCAN, with its answer to a field (72 atoms): 537 s on 16 vCPUs (AMD EPYC).", "the ground state of a slab in VASP, in PBEsol and then r²SCAN and then HSE06 (72 atoms): 614 s on 16 vCPUs (AMD EPYC).", "a core hole of a slab in VASP, in PBEsol and then r²SCAN, 4 runs (72 atoms): 234 to 304 s each on 16 vCPUs (AMD EPYC).", "a core hole of a slab in VASP, in PBEsol and then r²SCAN and then HSE06, 4 runs (72 atoms): 380 to 494 s each on 16 vCPUs (AMD EPYC, Intel Xeon)."]}